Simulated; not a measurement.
{"formula": "BiSI", "space_group": "Pnma", "property": "relaxed structure and ground state", "method": {"name": "PBE", "program": "dft", "in_general": "The crystal is relaxed with density functional theory in a plane-wave PAW code, using PBE, a GGA functional, with spin. DFT starts from a learned potential's guess (PET-MAD or PET-OMat) where that lies near the starting structure, and from the starting structure too where the guess goes far. A few collinear magnetic orders are tried wherever a moment survives, and the relaxation keeps the starting symmetry unless such an order lowers it. All this is at 0 K, for perfectly ordered crystals, without zero-point energy, spin–orbit coupling, a Hubbard U or long-range dispersion forces.", "caveats": ["Spin–orbit coupling, which is left out, may narrow this gap. In our tests on 266 insulators with bismuth, pooled over methods from PBE and r²SCAN to hybrids and G₀W₀, it took 0.45 eV off the gap in the median, and up to 1.7."]}, "structure": {"cell": {"a": 8.853, "b": 4.196, "c": 11.349}, "sites": [["Bi", "4c", 0.1063, 0.25, 0.1232], ["S", "4c", 0.3364, 0.25, 0.4691], ["I", "4c", 0.5334, 0.25, 0.8096]], "relaxed_in": "PBE", "starting_structure": "a measured one from the Crystallography Open Database", "before_relaxation": {"space_group": "Pnma", "cell": {"a": 8.46, "b": 4.14, "c": 10.15}, "sites": [["Bi", "4c", 0.13, 0.25, 0.127], ["S", "4c", 0.325, 0.25, 0.46], ["I", "4c", 0.48, 0.25, 0.82]]}}, "values": {"volume_Å3_per_atom": 35.13, "density_g_per_cm3": 5.8, "formation_energy_eV_per_atom": -0.416, "band_gap_eV": 1.85, "least_direct_gap_eV": 1.91, "magnetic_order": "none"}, "measured": ["Measured at an unlisted temperature: a = 8.460 Å, b = 4.140 Å and c = 10.150 Å (Dönges, Zeitschrift für anorganische und allgemeine Chemie 263, 112, 1950; COD 1535800). The relaxed volume is 18.6% larger. In the measured cell, the relaxed fractional coordinates put every atom within 0.47 Å of its measured place."], "notes_on_the_results": {"notes": ["Relaxed BiSI: space group Pnma, 12 atoms in the primitive cell, 35.13 Å³ per atom, 5.80 g/cm³", "Neighbours: Bi has 3 S (1 at 2.61 and 2 at 2.78 Å) and 2 I at 3.23 Å. S has 3 Bi (1 at 2.61 and 2 at 2.78 Å). I has 2 Bi at 3.23 Å (81° apart). The shortest Bi–Bi distance is 3.97 Å.", "The strongest bonds, judged by their lengths, form chains, and the shortest contact between those is S–I at 3.68 Å.", "DFT ends in this structure both from the starting structure and from a learned potential's guess.", "Formation energy: −0.416 eV per atom, from rhombohedral Bi (space group R-3m), orthorhombic S₈ (space group Fddd) and solid I₂ (space group Cmce).", "Magnetism: no moments survive from a start with parallel spins.", "Band gap (PBE): 1.85 eV, indirect, from a point near k = (0.44, 0.13, 0) to a point near k = (0.24, 0, 0.36). The least direct gap is 1.91 eV, at a point near k = (0.22, 0, 0.33). Spin–orbit coupling, which is left out, may narrow this gap. In our tests on 266 insulators with bismuth, pooled over methods from PBE and r²SCAN to hybrids and G₀W₀, it took 0.45 eV off the gap in the median, and up to 1.7. Here k is in the reciprocal axes of the conventional cell."]}, "run_times": {"this_calculation": ["PBE single point, 2 runs (12 atoms, 36 k-points, spin-polarised): 17 s each on 4 vCPUs (Intel Xeon).", "PBE relaxation, 4 runs (12 atoms): from 6 s (16 k-points, 2 steps) to 31 s (36 k-points, 9 steps) on 4 vCPUs, summing to 75 s.", "PBE relaxation (12 atoms, 108 k-points, 2 steps): 12 s on 16 vCPUs (Intel Xeon).", "PBE single point with band energies, 3 runs (12 atoms, 30 k-points): from 13 s (bands at 11 k-points) to 40 s (bands at 54 k-points) on 4 vCPUs (Intel Xeon), summing to 68 s.", "Together these used 15 vCPU-minutes."]}}